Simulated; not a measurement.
{"fragment": "Ta(HI)NI4", "formula": "TaHNI5", "face": "ε-TaN(10-11)", "about": "Part of a network of reactions for the thermal atomic layer deposition of TaN on itself. The slab was cut from the crystal at rev-vdW-DF2's lattice (a = 5.210, c = 2.913 Å), and is 9.2 Å thick, with its lowest 58% of atoms held and N outermost. In rev-vdW-DF2 it had the lowest surface energy of 12 endings with the film's own formula, of 4 low-index faces that aren't polar, each in its smallest cell. In rev-vdW-DF2's tests of this slab with Cl, CO and an adatom, a finer k-mesh than the energies' moved an energy of adsorption by up to 0.02 eV (0.7%), a wider cell (where the site was the same) by 0.006 eV (0.3%), and more held layers by 0.03 eV (1.1%), where the percentages are of those energies' mean size. Vibrations are taken on a rigid slab, so by the reduced mass the stretch of a bond to one of its N, other than H's, can be a quarter or more too low. The film is taken to be this form of the crystal, though it may grow in another, or be amorphous.", "method": "Plane-wave PAW DFT. rev-vdW-DF2 made the structures and vibrations, from starts that learned potentials proposed, and r²SCAN+rVV10, optB88-vdW and RPBE are single points on those structures. optB88-vdW is close kin to rev-vdW-DF2, so their agreement shows little, and RPBE has no dispersion, so it binds large fragments too weakly. A star marks what is adsorbed. Each fragment is alone in its cell on a clean face, where a film that grows is crowded and rough. Energies are electronic, with no zero-point energy unless they say so. The slab is Ta48N48, with its lowest 56 atoms held, in a cell of 1.12 nm² by 27.5 Å, with a dipole correction. Its k-mesh is 2×2 shifted for structures and 3×3 shifted for energies, which are extrapolated from a Gaussian smearing of 0.2 eV. Each energy had a search for lower electronic states. rev-vdW-DF2's also tested for a magnet, and the other methods have spin only where it found one. Free molecules and solids were relaxed in rev-vdW-DF2 too, in cells and meshes of their own, and each method has one cutoff for them and the slab. Atoms count as bonded within 1.22 times the sum of their covalent radii plus 0.1 Å, and hollows of different stacking aren't told apart. Wavenumbers are with the slab held still, so by the reduced mass the stretch of a bond to one of its atoms is too low, by up to about half where that atom is much the lighter.", "search": "The learned potential PET-MAD relaxed 112 starts, which were made by docking it at random sites. Another learned potential relaxed 144 more starts. DFT relaxed 2 of the proposed structures.", "known_errors": ["Against 9 binding energies of H, O and small molecules on Ru, Rh and Ir, derived from measurements, the mean absolute error was 0.33 eV (29% of the mean size) in rev-vdW-DF2, 0.49 (43%) in r²SCAN+rVV10, 0.33 (29%) in optB88-vdW and 0.29 (25%) in RPBE. In rev-vdW-DF2, all of them were too strong. RPBE's error is mostly that of NH₃ and two alkanes, which it binds too weakly or not at all. In rev-vdW-DF2, 7 differences between them of over 0.2 eV (0.61 on average) were 25% off, and 100% had the right sign. So rev-vdW-DF2 missed our pass mark (0.2 eV and 25%, with differences under 50% off and 85% right in sign). Trends between faces are barely tested. No measured case had a halogen, a precursor or a large ligand, or was on Mo or a compound.", "In all 26 whole reactions that were checked against tabulated enthalpies (of metal halides, carbonyls and RuO₄), all four methods put the way from the gaseous precursor to the film too far uphill, by a mean 1.6 to 1.9 eV a molecule (47% to 57% of the mean size). Their spread doesn't show this error, and how it's shared among the steps is unknown.", "A random 75 early fragments were searched again, about three times as hard and from another seed. In rev-vdW-DF2 that found a state over 0.1 eV lower (3% of a mean formation energy) in 6 of them, by at most 0.8 eV. The larger ones among them had had about 50 to 65 starts on PET-MAD, where later ones have 112."], "first_starts_that_became_something_else_on_PET-MAD": {"TaNI3* + H* + 2 I*": 31, "TaNI2* + H* + 3 I*": 23, "Ta(HI)NI2* + 2 I*": 12, "TaNI2* + HI* + 2 I*": 12, "others": 34}, "outcome": "No minimum was found in which it stays whole. In rev-vdW-DF2 the lowest of its starts relaxed to TaNI2* + H* + 3 I*.", "run_times": ["a search for a fragment's poses with the learned potential PET-MAD (104 atoms): 621 s on 16 vCPUs (AMD EPYC).", "relaxations with a learned potential, and not DFT (104 atoms): 47 s on one shared H100.", "rev-vdW-DF2 relaxation of a slab, 3 runs (96 to 104 atoms): 72 to 1,042 s each on 16 vCPUs (AMD EPYC, Intel Xeon).", "rev-vdW-DF2 single point on a slab, with a search for lower electronic states, 2 runs (96 atoms): 88 to 674 s each on 16 vCPUs (AMD EPYC, Intel Xeon).", "r²SCAN+rVV10 single point on a slab, with a search for lower electronic states (96 atoms): 280 s on 16 vCPUs (AMD EPYC).", "optB88-vdW single point on a slab, with a search for lower electronic states (96 atoms): 127 s on 16 vCPUs (Intel Xeon).", "RPBE single point on a slab, with a search for lower electronic states (96 atoms): 103 s on 16 vCPUs (Intel Xeon)."]}